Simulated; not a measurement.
{"formula": "Li6SeO6", "space_group": "R-3", "property": "orbital make-up of the electronic states", "method": {"name": "r²SCAN, with Löwdin's projections of the states", "program": "our DFT code", "known_error": "In our tests on 61 crystals, our DFT code and VASP agreed within 0.05 eV on a centre and 1 point on a share nine times in ten, but another choice of orbitals often changes a share by 10 to 60% of itself, and typically moves a centre by 0.1 eV, or by 0.3 for an early metal's d and 0.7 for a metal's p."}, "notes": ["Our DFT code projects the states on free atoms' orbitals, made orthogonal by Löwdin's method, and our own script averages over energy, so counts and shares are approximate.", "A shell's centre is the mean energy of the middle 80% of its filled states, over all its element's atoms, and its marks are the means around their 10% and 90% points. Its count includes its share of the bonds, so a formally empty shell has one too.", "What a shell has below the lowest energy that is counted, as in the 2s bands of N, O and F, is left out, so its count can be short.", "Energies are from the valence-band top, and states are counted down to −12 eV. A shell may have gaps between its marks, so its centre is a mean and needn't be a level. Weight in a distant band can pull a mark far out, and the centre too.", "The shares of the highest filled and the lowest empty state are means over any states that are degenerate with them. Those within 0.3 eV can differ, since a flatter band nearby can outweigh that state.", "These states are calculated without spin–orbit coupling, which would split Se 4p.", "The remaining notes are on the crystal's structure and ground state.", "The gap in r²SCAN is typically 20 to 30% too narrow, by our tests."], "caution": "Some of these results are doubtful; see the notes after them.", "structure": {"cell": {"a": 7.72, "c": 6.659}, "sites": [["Li", "18f", 0.0475, 0.2636, 0.6801], ["Se", "3a", 0, 0, 0], ["O", "18f", 0.0526, 0.2119, 0.1592]], "relaxed_in": "r²SCAN", "starting_structure": "a calculated one, made by putting other elements into a structure from the Materials Project or the Crystallography Open Database and relaxing it with the learned potential PET-OMat"}, "values": {"filled_shells": {"Se 4p": {"electrons_per_atom": 1.4, "centre_eV": -5.77, "lower_mark_eV": -6.1, "upper_mark_eV": -5.3}, "O 2p": {"electrons_per_atom": 5.2, "centre_eV": -2.0, "lower_mark_eV": -5.3, "upper_mark_eV": -0.4}}, "shares_within_0.3_eV_of_the_valence_band_top_percent": {"O 2p": 98, "the rest": 1}, "shares_within_0.3_eV_of_the_conduction_band_bottom_percent": {"O 2p": 43, "the rest": 57}, "shares_of_the_highest_filled_state_percent": {"O 2p": 99, "the rest": 1}, "shares_of_the_lowest_empty_state_percent": {"O 2p": 39, "the rest": 61}}, "ground_state": {"method": "r²SCAN", "program": "our DFT code", "energy_above_hull_meV_per_atom": 4, "magnetic_order": "none"}, "notes_on_the_results": {"notes": ["The rest of the states lies in shells that aren't named, such as most elements' outer s, or in no orbital, as between the atoms. At the conduction-band bottom it is so large that the named shells are a poor description. Most metals' empty p shells aren't projected on, so their neighbours' counts and shares take in part of that weight."]}, "run_times": {"this_property": ["Our DFT code, r²SCAN single point with density of states (13 atoms, 6×6×6 k-mesh, 12×12×12 k-mesh for the density of states): 8 s on 16 vCPUs (AMD EPYC)."]}}